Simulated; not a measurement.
{"formula": "K2Te", "space_group": "Fm-3m", "property": "relaxed structure and ground state", "method": {"name": "vdW-DF2", "program": "VASP 6.6.1", "in_general": "The crystal is relaxed with density functional theory in VASP, a plane-wave PAW code, using vdW-DF2, a nonlocal van der Waals functional, with spin. DFT starts from a learned potential's guess (PET-MAD or PET-OMat) where that lies near the starting structure, and from the starting structure too where the guess goes far. A few collinear magnetic orders are tried wherever a moment survives, and the relaxation keeps the starting symmetry unless such an order lowers it. All this is at 0 K, for perfectly ordered crystals, without zero-point energy, spin–orbit coupling or a Hubbard U. VASP gives the energies, forces and stresses, and our own optimiser moves the atoms and the cell, with the stress corrected for the finite cutoff.", "caveats": ["Spin–orbit coupling, which is left out, may narrow this gap. In our tests on 257 tellurides, pooled over methods from PBE and r²SCAN to hybrids and G₀W₀, it took 0.2 eV off the gap in the median, and up to 0.6."]}, "values": {"volume_Å3_per_atom": 47.27, "density_g_per_cm3": 2.41, "formation_energy_eV_per_atom": -1.168, "band_gap_eV": 1.8, "least_direct_gap_eV": 1.85, "magnetic_order": "none"}, "structure": {"cell": {"a": 8.278}, "sites": [["K", "8c", 0.25, 0.25, 0.25], ["Te", "4a", 0, 0, 0]], "relaxed_in": "vdW-DF2", "starting_structure": "a measured one from the Crystallography Open Database", "before_relaxation": {"space_group": "Fm-3m", "cell": {"a": 8.152}, "sites": [["K", "8c", 0.25, 0.25, 0.25], ["Te", "4a", 0, 0, 0]]}}, "measured": ["Measured at an unlisted temperature: a = 8.152 Å (Zintl et al., Zeitschrift für Elektrochemie und angewandte physikalische Chemie 40, 588, 1934; COD 1011377). Cells that old were often given in kX units, and so may be 0.2% too short. The relaxed volume is 4.7% larger."], "notes_on_the_results": {"notes": ["Relaxed K₂Te: space group Fm-3m, 3 atoms in the primitive cell, 47.27 Å³ per atom, 2.41 g/cm³", "Neighbours: K has 4 Te at 3.58 Å [KTe₄ tetrahedron]. Te has 8 K at 3.58 Å [TeK₈ cube].", "Formation energy: −1.168 eV per atom, from bcc K (space group Im-3m) and trigonal Te (space group P3_121).", "Magnetism: no moments survive from a start with parallel spins.", "Band gap (vdW-DF2): 1.80 eV, indirect, from L to Γ. The least direct gap is 1.85 eV, at Γ. Spin–orbit coupling, which is left out, may narrow this gap. In our tests on 257 tellurides, pooled over methods from PBE and r²SCAN to hybrids and G₀W₀, it took 0.2 eV off the gap in the median, and up to 0.6."]}, "run_times": {"this_calculation": ["VASP, vdW-DF2 single point (3 atoms, 3×3×3 k-mesh, spin-polarised, light settings): 29 s on 16 vCPUs (AMD EPYC).", "The learned potential PET-OMat, finite-difference Hessian to precondition DFT's relaxation, 2 runs (3 atoms): 8 to 13 s each on 4 vCPUs (AMD EPYC).", "VASP, vdW-DF2 relaxation, 2 runs (3 atoms): 53 s (5×5×5 k-mesh, 3 steps) and 70 s (3×3×3 k-mesh, 4 steps) on 16 vCPUs (AMD EPYC).", "VASP, vdW-DF2 single point with band energies (3 atoms, 4×4×4 k-mesh, bands at 49 k-points): 36 s on 16 vCPUs (AMD EPYC).", "Together these used 52 vCPU-minutes."]}}